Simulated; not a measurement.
{"step": "CH3CHCH* → CH2CHCH* + H*", "face": "Rh(100)", "about": "Part of a network of reactions for the thermal atomic layer deposition of Rh on itself. The slab was cut from the crystal at rev-vdW-DF2's lattice (a = 3.811 Å), and is 7.6 Å thick, with its lowest 60% of atoms held. In rev-vdW-DF2 its surface energy is 14% above that of the lowest face that was tried, (111). In rev-vdW-DF2's tests of this slab with Cl, CO and an adatom, a finer k-mesh than the energies' moved an energy of adsorption by up to 0.01 eV (0.6%), a wider cell (where the site was the same) by 0.007 eV (0.4%), and more held layers by 0.02 eV (1.1%), where the percentages are of those energies' mean size.", "method": "Plane-wave PAW DFT in our DFT code. rev-vdW-DF2 made the structures and vibrations, from starts that learned potentials proposed, and r²SCAN+rVV10, optB88-vdW and RPBE are single points on those structures. optB88-vdW is close kin to rev-vdW-DF2, so their agreement shows little, and RPBE has no dispersion, so it binds large fragments too weakly. A star marks what is adsorbed. Each fragment is alone in its cell on a clean face, where a film that grows is crowded and rough. Energies are electronic, with no zero-point energy unless they say so. The slab is Rh80, with its lowest 48 atoms held, in a cell of 1.16 nm² by 25 Å, with a dipole correction. Its k-mesh is 2×2 shifted for structures and 3×3 for energies, which are extrapolated from a Gaussian smearing of 0.2 eV. Each energy had a search for lower electronic states. rev-vdW-DF2's also tested for a magnet, and the other methods have spin only where it found one. Wavenumbers are with the slab held still, so by the reduced mass the stretch of a bond to one of its atoms is too low, by up to about half where that atom is much the lighter. Reactants and products are each at their lowest found, and apart, from runs that aren't among those timed here. Atoms count as bonded within 1.22 times the sum of their covalent radii plus 0.1 Å, and hollows of different stacking aren't told apart.", "search": "The learned potential PET-MAD began 18 scans and 40 guesses with the bonds half made, and refined the lowest, which it also tried at 24 other places. Another learned potential climbed from 32 copies of the lowest tops. DFT tried 2 of the lowest paths, and a lower one may exist. Moves between sites and conformers are taken to be faster than the step. One calculator jumped between all these structures, which is the likely cause of any warning on its trajectory's energy.", "known_errors": ["Against 15 barriers of small molecules on Ru, Rh, Ir and NiAl, derived from measurements (three are those of functionals that match molecular beams, one of them RPBE), the mean absolute error was 0.41 eV (46% of the mean size) in rev-vdW-DF2, 0.50 (55%) in r²SCAN+rVV10, 0.35 (39%) in optB88-vdW and 0.16 (18%) in RPBE. On average rev-vdW-DF2 put the 7 from the gas 0.56 eV (77%) too low, the 5 splittings on the surface 0.29 eV (31%) too low and the 3 recombinations 0.28 eV (22%) too high. In rev-vdW-DF2, 29 differences between them of over 0.2 eV (0.87 on average) were 58% off, and 86% had the right sign. So rev-vdW-DF2 missed our pass mark (0.2 eV and 25%, with differences under 50% off and 85% right in sign). RPBE met it. Trends between faces are barely tested. No measured case had a halogen, a precursor or a large ligand, or was on Mo or a silicide.", "A random 162 steps were searched again on PET-MAD alone, about three times as hard and from another seed. In rev-vdW-DF2 its top was over 0.1 eV lower (about 14% of a typical barrier) in 24, and that much higher in 11. Only 10 of the lower ones were converged saddles that lead to the products, and those were at most 0.5 eV lower.", "As a test of the program alone, VASP made r²SCAN+rVV10 single points on the same structures for 1099 steps of smaller fragments without spin. Its barriers differed from our DFT code's by a mean 0.004 eV (0.6% of their mean size), and by at most 0.03."], "outcome": "The top is a saddle that was converged on DFT's forces, with a negative curvature along its mode. DFT relaxations from its two sides gave the structures before and after it. Those could stop at 0.05 eV/Å, so either may be a shelf and no true minimum.", "top_above_the_reactants_eV": {"rev-vdW-DF2": 0.28, "r²SCAN+rVV10": 0.24, "optB88-vdW": 0.35, "RPBE": 0.44, "range": "0.20 eV, 61% of their mean size (0.11 eV without RPBE)"}, "reaction_energy_eV": {"rev-vdW-DF2": -0.37, "r²SCAN+rVV10": -0.48, "optB88-vdW": -0.33, "RPBE": -0.15, "range": "0.33 eV, 99% of their mean size (0.15 eV without RPBE)", "signs": "agree"}, "rates": {"about": "By transition-state theory, at kT/h over the highest in free energy of the top and the two sides, with no tunnelling, diffusion or count of equivalent paths. Where two fragments meet, a constant is per site, and is to be multiplied by both coverages. The adsorbate's atoms vibrate harmonically on a rigid slab, with imaginary modes and those under 50 cm⁻¹ raised to that, which understates the entropy of what is loosely bound.", "°C": [200, 300, 400], "forward": {"rev-vdW-DF2_zero_point_change_to_the_top_eV": -0.11, "rev-vdW-DF2_prefactor_over_the_top_at_300_°C_per_s": "2.9e+12", "log10_rate_constant_per_s": {"rev-vdW-DF2": [10.6, 11.0, 11.2], "r²SCAN+rVV10": [11.1, 11.3, 11.5], "optB88-vdW": [9.9, 10.4, 10.7], "RPBE": [8.9, 9.6, 10.0], "range": [2.2, 1.7, 1.5], "range_without_RPBE": [1.2, 0.9, 0.8]}}, "backward": {"rev-vdW-DF2_zero_point_change_to_the_top_eV": -0.01, "rev-vdW-DF2_prefactor_over_the_top_at_300_°C_per_s": "5.6e+12", "log10_rate_constant_per_s": {"rev-vdW-DF2": [5.9, 7.2, 8.0], "r²SCAN+rVV10": [5.1, 6.5, 7.5], "optB88-vdW": [5.6, 6.9, 7.8], "RPBE": [6.6, 7.7, 8.4], "range": [1.5, 1.2, 0.9], "range_without_RPBE": [0.8, 0.7, 0.5]}}}, "in_rev-vdW-DF2": {"apart": {"CH3CHCH*": "C to 2 Rh (×2); H to 1 Rh", "CH2CHCH*": "C to 2 Rh (×2); C to 1 Rh; H to 1 Rh", "H*": "H to 2 Rh"}, "along_the_path": {"before": {"eV_against_the_top_on_the_structures_mesh": -0.26, "parting_C5–H8_Å": 1.1, "bonded": "C to 2 Rh (×2); H to 1 Rh"}, "top": {"eV_against_the_top_on_the_structures_mesh": 0.0, "parting_C5–H8_Å": 1.44, "bonded": "C to 2 Rh (×2); C to 1 Rh; H to 1 Rh"}, "after": {"eV_against_the_top_on_the_structures_mesh": -0.5, "parting_C5–H8_Å": 2.69, "bonded": "C to 2 Rh (×2); H to 1 Rh; C to 1 Rh; H to 3 Rh"}}, "at_the_top": {"bonds_to_the_slab_Å": {"C1–Rh(s)": [2.03, 2.04], "C3–Rh(s)": [2.15, 2.41], "C5–Rh(s)": [2.2], "H8–Rh(s)": [1.69]}, "own_bonds_Å": {"C1–H2": 1.11, "C1–C3": 1.47, "C3–H4": 1.14, "C3–C5": 1.47, "C5–H6": 1.1, "C5–H7": 1.09}, "bader_charge_e": -0.22, "bader_charges_e": {"C1": -0.22, "H2": 0.06, "C3": -0.14, "H4": 0.03, "C5": -0.08, "H6": 0.07, "H7": 0.06, "H8": -0.0}, "work_function_eV": {"clean": 5.37, "with_it": 4.74}, "d_band_centre_of_the_bonded_atoms_when_clean_eV": -1.69, "largest_move_of_a_slab_atom_Å": 0.17, "wavenumbers_cm-1": "763i 115 211 275 361 366 442 495 551 620 869 889 961 1045 1065 1110 1130 1253 1402 1676 2523 2922 2990 3077", "structure_Å": "C1 0.00 0.00 1.53; H2 -0.01 -0.67 2.40; C3 -0.11 1.45 1.75; H4 0.85 2.01 1.99; C5 -1.30 2.05 2.37; H6 -1.94 1.34 2.90; H7 -1.15 3.00 2.88; H8 -2.39 2.39 1.50; Rh(s) -1.33 -0.55 0.08; Rh(s) 1.33 -0.52 0.09; Rh(s) -1.36 2.20 0.17; Rh(s) 1.42 2.20 0.05"}}, "run_times": ["a search for a fragment's poses with the learned potential PET-MAD (88 atoms): 561 s on 16 vCPUs (AMD EPYC).", "a search for a step's saddles with the learned potential PET-MAD (88 atoms): 1,184 s on 16 vCPUs (Intel Xeon).", "rev-vdW-DF2 search for a saddle and its ends in our DFT code, with the learned potential PET-MAD choosing the steps (88 atoms): 804 s on 16 vCPUs (AMD EPYC).", "rev-vdW-DF2 relaxation of a slab in our DFT code (80 atoms): 67 s on 16 vCPUs (Intel Xeon).", "rev-vdW-DF2 single point on a slab in our DFT code, with a search for lower electronic states, 3 runs (80 to 88 atoms): 36 to 509 s each on 16 vCPUs (AMD EPYC, Intel Xeon).", "r²SCAN+rVV10 single point on a slab in our DFT code, with a search for lower electronic states, 2 runs (80 to 88 atoms): 157 to 200 s each on 16 vCPUs (AMD EPYC).", "optB88-vdW single point on a slab in our DFT code, with a search for lower electronic states, 2 runs (80 to 88 atoms): 62 to 129 s each on 16 vCPUs (AMD EPYC, Intel Xeon).", "RPBE single point on a slab in our DFT code, with a search for lower electronic states, 2 runs (80 to 88 atoms): 56 to 153 s each on 16 vCPUs (AMD EPYC, Intel Xeon).", "searches for saddles and their ends with a learned potential, and not DFT (88 atoms): 17 s on one shared H100.", "rev-vdW-DF2 force constants of an adsorbate by finite differences in our DFT code, 2 runs (88 atoms): 1,113 to 1,542 s each on 16 vCPUs (Intel Xeon)."]}